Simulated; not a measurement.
{"fragment": "Mo(CO)6", "formula": "MoC6O6", "face": "Mo₃Si(110)", "about": "Part of a network of reactions for the thermal atomic layer deposition of Mo3Si on itself. The slab was cut from the crystal at rev-vdW-DF2's lattice (a = 4.891 Å), and is 6.7 Å thick, with its lowest 44% of atoms held and Si outermost. In rev-vdW-DF2 it had the lowest surface energy of 15 endings of 5 low-index faces that aren't polar, each in its smallest cell, at chemical potentials midway between those of the film's equilibria with its two neighbouring solids. In rev-vdW-DF2's tests of this slab with Cl, CO and an adatom, a finer k-mesh than the energies' moved an energy of adsorption by up to 0.008 eV (0.5%), a wider cell (where the site was the same) by 0.005 eV (0.3%), and more held layers by 0.05 eV (3.1%), where the percentages are of those energies' mean size.", "method": "Plane-wave PAW DFT. rev-vdW-DF2 made the structures and vibrations, from starts that learned potentials proposed, and r²SCAN+rVV10, optB88-vdW and RPBE are single points on those structures. optB88-vdW is close kin to rev-vdW-DF2, so their agreement shows little, and RPBE has no dispersion, so it binds large fragments too weakly. A star marks what is adsorbed. Each fragment is alone in its cell on a clean face, where a film that grows is crowded and rough. Energies are electronic, with no zero-point energy unless they say so. The slab is Mo72Si36, with its lowest 48 atoms held, in a cell of 2.03 nm² by 27.5 Å, with a dipole correction. Its k-mesh is 2×2 shifted for structures and 2×2 shifted for energies, which are extrapolated from a Gaussian smearing of 0.2 eV. Each energy had a search for lower electronic states. rev-vdW-DF2's also tested for a magnet, and the other methods have spin only where it found one. Free molecules and solids were relaxed in rev-vdW-DF2 too, in cells and meshes of their own, and each method has one cutoff for them and the slab. Atoms count as bonded within 1.22 times the sum of their covalent radii plus 0.1 Å, and hollows of different stacking aren't told apart. Wavenumbers are with the slab held still, so by the reduced mass the stretch of a bond to one of its atoms is too low, by up to about half where that atom is much the lighter.", "search": "The learned potential PET-MAD relaxed 112 starts, which were made by bringing the free molecule down onto the face, so a form that lies behind a barrier isn't among them. It then tried 96 changes to the lowest. Another learned potential relaxed 144 more starts. DFT relaxed 4 of the proposed structures. Its metal stayed off the slab. ", "known_errors": ["Against 9 binding energies of H, O and small molecules on Ru, Rh and Ir, derived from measurements, the mean absolute error was 0.33 eV (29% of the mean size) in rev-vdW-DF2, 0.49 (43%) in r²SCAN+rVV10, 0.33 (29%) in optB88-vdW and 0.29 (25%) in RPBE. In rev-vdW-DF2, all of them were too strong. RPBE's error is mostly that of NH₃ and two alkanes, which it binds too weakly or not at all. In rev-vdW-DF2, 7 differences between them of over 0.2 eV (0.61 on average) were 25% off, and 100% had the right sign. So rev-vdW-DF2 missed our pass mark (0.2 eV and 25%, with differences under 50% off and 85% right in sign). Trends between faces are barely tested. No measured case had a halogen, a precursor or a large ligand, or was on Mo or a compound.", "In all 26 whole reactions that were checked against tabulated enthalpies (of metal halides, carbonyls and RuO₄), all four methods put the way from the gaseous precursor to the film too far uphill, by a mean 1.6 to 1.9 eV a molecule (47% to 57% of the mean size). Their spread doesn't show this error, and how it's shared among the steps is unknown.", "A random 75 early fragments were searched again, about three times as hard and from another seed. In rev-vdW-DF2 that found a state over 0.1 eV lower (3% of a mean formation energy) in 6 of them, by at most 0.8 eV. The larger ones among them had had about 50 to 65 starts on PET-MAD, where later ones have 112."], "adsorption_energy_eV": {"reaction": "Mo(CO)6(g) → Mo(CO)6*", "rev-vdW-DF2": -0.39, "r²SCAN+rVV10": -0.51, "optB88-vdW": -0.53, "RPBE": 0.34, "range": "0.87 eV, 197% of their mean size (0.14 eV without RPBE)", "signs": "differ, but only by RPBE's"}, "formation_energy_eV": {"reaction": "Mo(solid) + 6 CH4(g) + 6 H2O(g) → Mo(CO)6* + 18 H2(g)", "rev-vdW-DF2": 11.04, "r²SCAN+rVV10": 12.65, "optB88-vdW": 10.2, "RPBE": 12.1, "range": "2.45 eV, 21% of their mean size (2.45 eV without RPBE)", "signs": "agree"}, "desorption": {"about": "Whole, by detailed balance with an ideal gas, assuming that every collision sticks with no barrier, on 15 sites a nm². It may react sooner. The adsorbate's atoms vibrate harmonically on a rigid slab, with imaginary modes and those under 50 cm⁻¹ raised to that, which understates the entropy of what is loosely bound.", "°C": [200, 300, 400], "rev-vdW-DF2_zero_point_change_on_adsorbing_eV": 0.02, "free_energy_of_adsorption_at_10_Pa_eV": {"rev-vdW-DF2": [0.87, 1.12, 1.37], "r²SCAN+rVV10": [0.76, 1.0, 1.25], "optB88-vdW": [0.73, 0.98, 1.23]}, "log10_rate_constant_per_s": {"rev-vdW-DF2": [13.0, 13.5, 13.9], "r²SCAN+rVV10": [11.7, 12.5, 13.0], "optB88-vdW": [11.5, 12.3, 12.8], "range": [1.5, 1.2, 1.1]}, "unbound_at_this_structure_or_too_weakly_bound_for_a_rate_in": ["RPBE"]}, "in_rev-vdW-DF2": {"bonded": "no bond to the slab", "bonds_to_the_slab_Å": "none, and the nearest contact is 2.85 Å", "own_bonds_Å": {"Mo1–C2": 2.06, "C2–O3": 1.15, "Mo1–C4": 2.06, "C4–O5": 1.15, "Mo1–C6": 2.06, "C6–O7": 1.15, "Mo1–C8": 2.07, "C8–O9": 1.15, "Mo1–C10": 2.06, "C10–O11": 1.15, "Mo1–C12": 2.04, "C12–O13": 1.16}, "bader_charge_e": -0.09, "bader_charges_e": {"Mo1": 1.41, "C2": 0.88, "O3": -1.1, "C4": 0.87, "O5": -1.12, "C6": 0.88, "O7": -1.1, "C8": 0.88, "O9": -1.1, "C10": 0.86, "O11": -1.13, "C12": 0.84, "O13": -1.16}, "work_function_eV": {"clean": 4.7, "with_it": 4.52}, "largest_move_of_a_slab_atom_Å": 0.04, "wavenumbers_cm-1": "10 13 21 24 25 39 58 60 63 75 77 80 81 89 102 331 331 334 381 383 384 398 404 417 465 465 466 506 508 509 595 597 598 1937 1970 1980 2005 2005 2093", "structure_Å": "Mo1 0.00 0.00 4.40; C2 1.44 -1.05 5.43; O3 2.25 -1.62 6.01; C4 -1.44 1.10 3.40; O5 -2.24 1.74 2.88; C6 0.46 1.68 5.50; O7 0.72 2.61 6.12; C8 -1.41 -0.54 5.81; O9 -2.20 -0.84 6.59; C10 -0.43 -1.72 3.36; O11 -0.66 -2.72 2.82; C12 1.41 0.54 3.03; O13 2.23 0.84 2.27"}, "run_times": ["a search for a fragment's poses with the learned potential PET-MAD (121 atoms): 2,101 s on 16 vCPUs (AMD EPYC).", "relaxations with a learned potential, and not DFT (121 atoms): 20 s on one shared H100.", "rev-vdW-DF2 relaxation of a slab, 5 runs (108 to 121 atoms): 55 to 1,081 s each on 16 vCPUs (AMD EPYC).", "rev-vdW-DF2 single point on a slab, with a search for lower electronic states, 3 runs (108 to 121 atoms): 47 to 409 s each on 16 vCPUs (AMD EPYC).", "r²SCAN+rVV10 single point on a slab, with a search for lower electronic states, 2 runs (108 to 121 atoms): 133 to 272 s each on 16 vCPUs (AMD EPYC).", "optB88-vdW single point on a slab, with a search for lower electronic states, 2 runs (108 to 121 atoms): 56 to 99 s each on 16 vCPUs (AMD EPYC).", "RPBE single point on a slab, with a search for lower electronic states, 2 runs (108 to 121 atoms): 42 to 94 s each on 16 vCPUs (AMD EPYC).", "rev-vdW-DF2 force constants of an adsorbate by finite differences in the DFT code, 3 runs (121 atoms): 1,171 to 1,553 s each on 16 vCPUs (AMD EPYC)."]}